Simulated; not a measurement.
{"formula": "V2Co2GaSb", "space_group": "I-42d", "property": "elastic stiffness", "method": {"name": "r²SCAN, from the stresses under strains of about 1% with the atoms relaxed, at 0 K", "program": "dft", "known_error": "In our tests of r²SCAN on semiconductors and insulators without moments, the bulk modulus was typically 6% from the measured one (167 crystals), and the shear modulus 4%, mostly too high (57)."}, "notes": ["The constants are the independent ones, in Voigt's notation, with x along a and y in the plane of a and b.", "The first three moduli are a polycrystal's, as Hill's means of Reuss's and Voigt's bounds, and they give the sound speeds and the Debye temperature. The hydrostatic bulk modulus is a single crystal's, in the limit of zero pressure. The minimum conductivity is Cahill's estimate of what vibrations alone would carry in the same solid fully disordered, at high temperature, and isn't the crystal's.", "An elastically stable crystal can still have unstable vibrations.", "The values leave out spin–orbit coupling.", "The remaining notes are on the crystal's structure and ground state.", "r²SCAN puts the magnetic metals Cr, Fe and Co too low in energy beside many of their compounds, so one that has been made can seem unstable, most of all where that element is among its competing phases.", "In an intermetallic compound, boride, carbide or silicide of a transition metal, the gap in r²SCAN can be too wide as well as too narrow."], "structure": {"cell": {"a": 5.632, "c": 11.236}, "sites": [["V", "8c", 0, 0, 0.2418], ["Co", "8d", 0.2421, 0.25, 0.125], ["Ga", "4a", 0, 0, 0], ["Sb", "4b", 0, 0, 0.5]], "relaxed_in": "r²SCAN", "starting_structure": "a calculated one from the Open Quantum Materials Database"}, "values": {"bulk_modulus_GPa": 172, "shear_modulus_GPa": 80.2, "young_modulus_GPa": 208, "poisson_ratio": 0.3, "elastically_stable": true, "elastic_constants_GPa": {"C11": 295, "C12": 113, "C13": 111, "C33": 289, "C44": 73.2, "C66": 75.4}, "density_g_per_cm3": 7.66, "hydrostatic_bulk_modulus_GPa": 172, "bulk_modulus_bounds_GPa": [172, 172], "shear_modulus_bounds_GPa": [79.9, 80.6], "universal_anisotropy_index": 0.05, "bulk_over_shear_modulus": 2.14, "young_moduli_along_x_y_z_GPa": [233, 233, 229], "linear_compressibilities_along_x_y_z_per_TPa": [1.91, 1.91, 1.99], "longitudinal_sound_speed_km_per_s": 6.03, "transverse_sound_speed_km_per_s": 3.24, "mean_sound_speed_km_per_s": 3.61, "debye_temperature_K": 438, "minimum_lattice_thermal_conductivity_W_per_m_K": 1.2}, "ground_state": {"method": "r²SCAN", "program": "dft", "energy_above_hull_meV_per_atom": 82, "magnetic_order": "none"}, "run_times": {"this_property": ["r²SCAN relaxation in a fixed cell for the elastic constants, 4 runs (12 atoms, 288 k-points, 4 steps): 24 to 36 s each on 16 vCPUs (AMD EPYC), summing to 2.0 min."]}}